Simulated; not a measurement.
{"formula": "PdAg2S", "space_group": "Cmcm", "property": "Seebeck coefficient against doping and temperature", "of": {"carriers": "electrons"}, "method": {"name": "Boltzmann equation at a constant relaxation time, on r²SCAN's bands with spin–orbit coupling", "program": "The DFT code and BoltzTraP2 26.3.1", "known_error": "In our tests on six undoped semimetals at 300 K, it had the wrong sign in four, and missed the measured coefficients by 9 to 177 μV/K. In later tests with the DFT code on ScAs and WSi₂, whose bands overlap by over 1 eV, it had the right signs, and missed their small coefficients by up to 7 μV/K. Our only test on a doped crystal whose bands overlap by over 0.1 eV in r²SCAN was Cu₃SbSe₄, which is really a semiconductor, and there it missed measured coefficients by up to 340 μV/K."}, "notes": ["BoltzTraP2 interpolated the bands from 806 k-points that symmetry leaves distinct, and misses further points near the edges by about 2 meV.", "Each mass is that of one parabolic band with as many electrons and the same conductivity or Seebeck coefficient. Those are of the electrons alone, and count the undoped crystal's own among them.", "The values without an axis are for grains of all orientations side by side.", "While one sign of carrier conducts, the coefficient depends on how the relaxation time changes with energy, and not on its length. The second set of values has scattering in proportion to the density of states, which in doped crystals missed measurements by more, nearly always falling short, and sometimes had the wrong sign. Among undoped semimetals it had the measured sign in CoSi, NbP, NbAs, TaAs and ScAs, but on r²SCAN's bands not in Fe₂VAl.", "Doping only moves the Fermi level in the static crystal's bands, which is crude at 10²¹ per cm³. Phonon drag and polarons are left out, and whether the crystal can be so doped or so heated isn't calculated.", "The remaining notes are on the crystal's structure and ground state.", "r²SCAN puts Cu's and Ag's filled d levels too high, so such a compound's gap is typically 0.6 to 1.1 eV too narrow, and can close."], "caution": "Some of these results are doubtful; see the notes after them.", "values": {"net_doping_per_cm3": [1e+18, 1e+19, 1e+20, 1e+21], "seebeck_coefficient_microvolt_per_K": {"300 K": [-1, -1, -1, -3], "600 K": [-3, -3, -3, -12], "900 K": [-7, -7, -8, -23]}, "seebeck_coefficient_with_scattering_by_density_of_states_microvolt_per_K": {"300 K": [6, 6, 7, -10], "600 K": [9, 9, 9, -8], "900 K": [7, 7, 6, -4]}, "seebeck_coefficient_by_axis_microvolt_per_K": {"a": {"300 K": [-4, -4, -3, -1], "600 K": [-14, -14, -12, -24], "900 K": [-34, -34, -35, -73]}, "b": {"300 K": [-2, -2, -3, -12], "600 K": [-6, -6, -8, -24], "900 K": [-11, -11, -14, -34]}, "c": {"300 K": [0, 0, 0, -1], "600 K": [-1, -1, -1, -6], "900 K": [-2, -2, -3, -12]}}, "conductivity_over_relaxation_time_1e18_per_ohm_m_s": {"300 K": [94, 94, 95, 97], "600 K": [94, 94, 95, 100], "900 K": [95, 95, 96, 100]}, "conductivity_over_relaxation_time_by_axis_1e18_per_ohm_m_s": {"a": {"300 K": [27, 27, 27, 26], "600 K": [26, 26, 26, 28], "900 K": [25, 25, 26, 32]}, "b": {"300 K": [60, 60, 60, 69], "600 K": [61, 61, 62, 72], "900 K": [64, 64, 64, 75]}, "c": {"300 K": [200, 200, 200, 200], "600 K": [200, 200, 200, 200], "900 K": [200, 200, 200, 200]}}, "undoped_seebeck_coefficient_microvolt_per_K": {"300 K": -1, "600 K": -3, "900 K": -7}, "undoped_seebeck_coefficient_with_scattering_by_density_of_states_microvolt_per_K": {"300 K": 6, "600 K": 9, "900 K": 7}, "undoped_seebeck_coefficient_by_axis_microvolt_per_K": {"a": {"300 K": -4, "600 K": -14, "900 K": -34}, "b": {"300 K": -2, "600 K": -6, "900 K": -11}, "c": {"300 K": 0, "600 K": -1, "900 K": -2}}, "undoped_conductivity_over_relaxation_time_1e18_per_ohm_m_s": {"300 K": 94, "600 K": 94, "900 K": 95}, "undoped_conductivity_over_relaxation_time_by_axis_1e18_per_ohm_m_s": {"a": {"300 K": 27, "600 K": 26, "900 K": 25}, "b": {"300 K": 60, "600 K": 61, "900 K": 64}, "c": {"300 K": 200, "600 K": 200, "900 K": 200}}, "undoped_carriers_of_each_sign_per_cm3": {"300 K": 5.2e+20, "600 K": 5.4e+20, "900 K": 5.9e+20}, "fermi_level_above_the_conduction_band_bottom_eV": {"300 K": [0.34, 0.34, 0.36, 0.5], "600 K": [0.34, 0.34, 0.36, 0.5], "900 K": [0.34, 0.34, 0.35, 0.5]}, "conductivity_mass_in_electron_masses": {"300 K": [0.3, 0.3, 0.31, 0.38], "600 K": [0.31, 0.31, 0.32, 0.39], "900 K": [0.33, 0.33, 0.34, 0.41]}, "seebeck_mass_in_electron_masses": {"300 K": [0.63, 0.63, 0.64, 0.74], "600 K": [0.66, 0.66, 0.67, 0.76], "900 K": [0.7, 0.7, 0.71, 0.83]}, "highest_power_factor_over_relaxation_time_1e10_W_per_m_K2_s": {"300 K": 0.12, "600 K": 1.4, "900 K": 5.7}, "doping_at_that_power_factor_per_cm3": {"300 K": 1e+21, "600 K": 1e+21, "900 K": 1e+21}, "seebeck_coefficient_at_that_power_factor_microvolt_per_K": {"300 K": -3, "600 K": -12, "900 K": -23}, "overlap_of_these_bands_eV": 0.6}, "structure": {"cell": {"a": 8.034, "b": 5.817, "c": 5.949}, "sites": [["Pd", "4a", 0, 0, 0], ["Ag", "8g", 0.1917, 0.3285, 0.25], ["S", "4c", 0, 0.6951, 0.25]], "relaxed_in": "r²SCAN", "starting_structure": "a calculated one from the Open Quantum Materials Database"}, "ground_state": {"method": "r²SCAN", "program": "dft", "energy_above_hull_meV_per_atom": 38, "magnetic_order": "none"}, "notes_on_the_results": {"notes": ["The undoped crystal's own electrons and holes change the coefficient by 10 μV/K or more up to 10²¹ per cm³ at 300 K, up to 10²¹ at 600 K and up to 10²¹ at 900 K, and the second set's often at heavier doping and lower temperature too. Those values hang on the overlap, and on giving electrons and holes the same relaxation time. r²SCAN can close a real gap. HSE06 gives these bands no gap.", "The bands have an overlap of 0.60 eV, against an overlap of 0.61 eV without spin–orbit coupling. A narrow gap or an overlap can change much with the method, and these results with it.", "Within 0.3 eV of their bottom, the conduction bands have minima at a point near k = (0, 0.14, 0) (2 valleys) and at a point near k = (0.83, 0.05, 0) (2 valleys, 0.03 eV higher). Here k is in the reciprocal axes of the conventional cell. Valleys with a barrier of under 15 meV between them count as one.", "If the real crystal has a gap, even HSE06 may leave it too narrow or closed, since the structure was relaxed without one, which can move the bonds that set it.", "The undoped values hang on the overlap, and the coefficient above all on the assumption that electrons and holes have the same relaxation time. At 300, 600 and 900 K the two sets disagree even in its sign, so the bands alone don't settle it.", "The highest power factor is sought among the dopings of 10¹⁷ to 10²¹ per cm³ that give the coefficient the carriers' own sign, and leave the Fermi level within 0.5 eV of the overlap. At 300, 600 and 900 K it is still rising at one of those limits. At 300, 600 and 900 K its coefficient is under 100 μV/K in size, so the carriers' own conduction of heat would leave a poor thermoelectric."]}, "run_times": {"this_property": ["r²SCAN+SOC single point with band energies, 4 runs (8 atoms, 392 k-points): from 28 s (bands at 60 k-points) to 60 s (bands at 261 k-points) on 16 vCPUs (AMD EPYC), summing to 2.8 min.", "BoltzTraP2, band interpolation and Boltzmann transport (8 atoms, 7 bands, 806 irreducible k-points): 37 s on 4 vCPUs (AMD EPYC).", "BoltzTraP2, band interpolation and search for valleys (8 atoms, 7 bands, 806 irreducible k-points): 32 s on 4 vCPUs (AMD EPYC).", "Together these used 50 vCPU-minutes."]}}